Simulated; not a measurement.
{"property": "XPS core-level shifts at a defect", "host": "Hf₀.₅Zr₀.₅O₂ in hafnia's polar orthorhombic form, with Hf and Zr in alternate (001) planes", "formula": "HfZrO4", "space_group": "Pc", "defect": "C on a site of O next to a vacancy of O", "symbol": "C_O–v_O(0)", "charge": 0, "series": ["Core-level shifts of C in Hf₀.₅Zr₀.₅O₂ in hafnia's polar orthorhombic form, with Hf and Zr in alternate (001) planes", "Core-level shifts of the host's atoms around a guest on a site of O next to a vacancy of O in Hf₀.₅Zr₀.₅O₂ in hafnia's polar orthorhombic form, with Hf and Zr in alternate (001) planes"], "method": "Every value is calculated by DFT, and not measured, in the plane-wave PAW program VASP 6.6.1. The cell has 144 sites, on a lattice from r²SCAN in our DFT code, with one mean-value k-point, a cutoff of 410 eV and the PAW files C, Hf_sv_GW, O and Zr_sv. The start is the lowest state of this charge in an earlier search of many sites, shapes and spins, in r²SCAN and HSE06. Its relaxation is in the meta-GGA r²SCAN, as a closed shell. That state's bonds, charges and core levels are used to choose at most three atoms, within 5.5 Å of the defect. On that structure, r²SCAN, the screened hybrid HSE06 and the GGA PBEsol give each one's binding energy as the difference of two total energies (ΔSCF), without and with a whole core hole. Its electron leaves the cell, the valence electrons relax, and the atoms and the other core electrons are held. The hole has no spin, and there is no spin–orbit coupling. Such an energy holds a constant of the PAW file, so only its shift is given, from a reference in the same supercell. Our own code aligns each cell with the perfect one by its far atoms' core levels, and takes out the potential of a charged defect's images, as Kumagai and Oba's point charges (Phys. Rev. B 89, 195205) in the crystal's calculated static permittivity. Bader charges are from critic2, with the smooth valence density summed in the whole density's basins, so they can differ from all-electron ones. The warm-ups start from neutral atoms' density, which in a charged cell draws a harmless warning from VASP's mixer (BRMIX).", "definitions": "A positive shift is to a higher binding energy. It's that between two peaks of one sample, with one Fermi level, in the limit of few defects. A defect that moves the Fermi level also moves all the peaks together, which isn't counted. A charged defect's own potential is counted, with no screening by free carriers or by a nearby defect of the other sign. The initial-state part is from the Kohn–Sham core level in the ground state, and the screening part is the rest, which is negative where the electrons screen the hole better than at the reference. The final state is the one that an SCF with a closed shell reached, and there are no satellites, widths or intensities. Few atoms lie beside a dilute defect, so a shift doesn't show that its peak could be seen. A small v is a vacancy.", "lab_check": "This method missed its lab check, whose mark was a mean miss of 25%. On 36 shifts of a host's atom with one or two known bonds changed, r²SCAN's mean miss was 0.63 eV, or 56% of the measured shifts' mean size (59% in HSE06 and 52% in PBEsol). Of the 34 that were measured at 0.3 eV or more, it gave 33 the right sign and 1 almost no shift, but it gave the smaller shift of Si–H in silicon the wrong sign. All are lines of O, C, Si, Ge or As, so no metal's line was checked, and none was measured at a lone defect in a bulk crystal. They are of the same bond at a surface, at an interface or in a film, where its strain, screening and charge differ. Our shift was too large in 13 of the 14 where our defect was charged (mostly O–H), and too small in 15 of the 22 where it was neutral. On 6 shifts between two forms of a guest, mostly in heavily doped or implanted samples, r²SCAN's mean miss was 2.55 eV (89%), with every sign right. Most of that miss is from two shifts in SiO₂ between forms of opposite charge, which it made about 2.5 times too large.", "known_error": "In our tests in r²SCAN, a cell about twice as large moved 35 shifts at 16 charged defects by a mean 0.02 eV (1.5% of their mean size) and at most 0.08, and 12 shifts at 6 neutral ones by a mean 0.04 eV (6%) and at most 0.15, at a deep defect in silicon. A cutoff of 600 eV with harder PAW files for the light elements moved 20 shifts by a mean 0.01 eV (0.7%). Like atoms' core levels in the perfect cells differ by up to 0.04 eV, and mostly by under 0.01, so a shift of under 0.1 eV means little. Searching 61 defects again, with three times the random moves, found a lower state at 7 of their 183 stable charges (4%).", "lines": [{"line": "C 1s", "atom": "C1", "which": "the defect's own C", "neighbours_in_r²SCAN": "2 Zr at 2.11 to 2.18 Å, 2 Hf at 2.20 to 2.32 Å and 2 O at 2.63 to 2.67 Å", "Bader_charge_in_r²SCAN_e": -1.93, "against": "the line of C_O(-2) in the same crystal", "shift_eV": {"r²SCAN": 1.14, "HSE06": 1.2, "PBEsol": 1.06}, "agreement_between_methods": "The three methods agree on the sign. They span 0.14 eV, or 12% of their mean size.", "parts_in_r²SCAN_eV": {"initial_state": 1.25, "screening": -0.11}, "alignment_and_images_included_in_r²SCAN_eV": 0.26, "reference_sites_in_r²SCAN": [{"neighbours": "2 Hf at 2.09 to 2.15 Å, 2 Zr at 2.10 to 2.13 Å and 3 O at 2.63 to 2.64 Å", "Bader_charge_e": -1.77}]}, {"line": "Zr 3d", "atom": "Zr2", "which": "the Zr whose bonds the defect changes most, or one of several such, which is on or near a site of its own, 2.1 Å from the nearest part of the defect", "neighbours_in_r²SCAN": "1 C at 2.11 Å and 5 O at 2.12 to 2.22 Å", "Bader_charge_in_r²SCAN_e": 2.44, "against": "the line of Zr in the perfect crystal", "shift_eV": {"r²SCAN": -0.97, "HSE06": -1.03, "PBEsol": -0.89}, "agreement_between_methods": "The three methods agree on the sign. They span 0.14 eV, or 15% of their mean size.", "parts_in_r²SCAN_eV": {"initial_state": -0.55, "screening": -0.42}, "alignment_and_images_included_in_r²SCAN_eV": 0.0, "reference_sites_in_r²SCAN": [{"neighbours": "7 O at 2.04 to 2.26 Å", "Bader_charge_e": 2.67}]}, {"line": "O 1s", "atom": "O10", "which": "of the O at and around the defect, the one with the largest initial-state shift, which is on or near a site of its own, 2.6 Å from the nearest part of the defect", "neighbours_in_r²SCAN": "2 Hf at 2.09 to 2.15 Å and 1 Zr at 2.10 Å", "Bader_charge_in_r²SCAN_e": -1.34, "against": "the line of O on the same kind of site in the perfect crystal", "shift_eV": {"r²SCAN": 0.25, "HSE06": 0.26, "PBEsol": 0.23}, "shift_from_the_mean_line_of_all_its_sites_eV": {"r²SCAN": 0.03, "HSE06": 0.02, "PBEsol": 0.0}, "agreement_between_methods": "The three methods agree on the sign. They span 0.03 eV, or 12% of their mean size.", "parts_in_r²SCAN_eV": {"initial_state": 0.31, "screening": -0.06}, "alignment_and_images_included_in_r²SCAN_eV": 0.0, "reference_sites_in_r²SCAN": [{"share": 0.25, "neighbours": "2 Hf at 2.12 to 2.24 Å and 2 Zr at 2.15 to 2.26 Å", "Bader_charge_e": -1.34, "shift_from_the_mean_eV": 0.21}, {"share": 0.25, "neighbours": "2 Hf at 2.13 to 2.25 Å and 2 Zr at 2.13 to 2.26 Å", "Bader_charge_e": -1.34, "shift_from_the_mean_eV": 0.23}, {"is_this_atom's": true, "share": 0.25, "neighbours": "2 Hf at 2.04 to 2.13 Å and 1 Zr at 2.17 Å", "Bader_charge_e": -1.32, "shift_from_the_mean_eV": -0.22}, {"share": 0.25, "neighbours": "2 Zr at 2.04 to 2.16 Å and 1 Hf at 2.13 Å", "Bader_charge_e": -1.32, "shift_from_the_mean_eV": -0.22}]}], "structure_in_r²SCAN": {"shape": "One C lies 0.87 Å from a 3-fold site of O, with 2 Zr at 2.11 to 2.18 Å, 2 Hf at 2.20 to 2.32 Å and 2 O at 2.63 to 2.67 Å. A 3-fold site of O is empty, 1.96 Å from the C. The empty site of O is of kind 4 of 4, which has 2 Zr at 2.03 to 2.16 Å and 1 Hf at 2.13 Å in the perfect crystal. The site of O that holds C is of kind 4 of 4, which has 2 Zr at 2.04 to 2.16 Å and 1 Hf at 2.13 Å in the perfect crystal.", "largest_force_eV_per_Å": 0.03, "triplet_above_the_closed_shell_at_this_structure_and_k_point_eV": 2.84, "nearest_and_most_shifted_atoms": {"columns": "atom, x, y and z (Å from the defect's middle), Bader charge (e), and initial-state shift (eV; C 1s, Hf 4f, O 1s and Zr 3d) from its own site in the perfect crystal, or for one of the defect's own atoms from its reference", "rows": ["C1 -0.949 -0.187 -0.148 -1.93 +1.25", "Zr2 0.056 -1.682 0.951 +2.44 -0.55", "Hf3 0.210 1.125 -1.667 +2.57 -0.06", "Zr4 -2.382 1.144 0.818 +2.53 -0.31", "Hf5 -2.032 -1.428 -1.605 +2.53 -0.15", "O6 1.691 2.223 -0.366 -1.36 +0.18", "Zr7 2.897 1.215 0.969 +2.62 -0.10", "O8 3.475 -0.511 0.105 -1.33 +0.14", "O9 -0.877 2.423 -0.430 -1.32 -0.12", "O10 2.069 0.074 2.529 -1.34 +0.31", "O11 -0.604 -0.356 -2.791 -1.31 -0.02", "O12 2.016 0.119 -2.331 -1.33 +0.05", "O13 -0.984 -2.972 -0.373 -1.34 +0.09", "O14 1.645 -2.475 -0.386 -1.36 +0.16", "O15 -0.453 -0.572 2.799 -1.33 -0.08", "O16 1.526 2.540 2.171 -1.35 +0.04", "O17 -1.165 -2.911 2.165 -1.33 +0.31", "Hf18 3.019 3.474 -1.635 +2.66 +0.24", "O19 4.141 2.213 2.201 -1.32 +0.30", "Zr20 0.112 -1.548 -4.299 +2.67 -0.18"]}, "references": {"C_O(-2)": "One C lies on a 4-fold site of O, with 2 Hf at 2.09 to 2.15 Å, 2 Zr at 2.10 to 2.13 Å and 3 O at 2.63 to 2.64 Å. The site of O that holds C is of kind 1 of 4, which has 2 Hf at 2.12 to 2.24 Å and 2 Zr at 2.15 to 2.26 Å in the perfect crystal."}, "primitive_cell_Å": ["0.0000 5.0511 0.0000", "-0.0077 0.0000 5.0781", "5.2654 0.0000 -0.0080"], "supercell_matrix": [[-2, 1, -1], [1, -2, -1], [-1, -2, 1]], "nearest_image_Å": 12.5}, "run_times": ["r²SCAN relaxation in VASP, with core levels and a triplet's single point, 2 runs (143 to 144 atoms): 993 to 1,313 s each on 16 vCPUs (AMD EPYC, Intel Xeon).", "r²SCAN relaxation of the perfect cell in VASP, with core levels (144 atoms): 748 s on 16 vCPUs (AMD EPYC).", "r²SCAN single point in VASP, and its Bader charges in critic2, 3 runs (143 to 144 atoms): 215 to 341 s each on 16 vCPUs (AMD EPYC, Intel Xeon).", "r²SCAN single points without a core hole and with each, in VASP, from a semilocal warm-up, 4 runs (143 to 144 atoms): 470 to 1,071 s each on 16 vCPUs (AMD EPYC, Intel Xeon).", "HSE06 single point without a core hole, in VASP, from a semilocal warm-up, 3 runs (143 to 144 atoms): 911 to 1,379 s each on 16 vCPUs (AMD EPYC, Intel Xeon).", "HSE06 single point with a core hole, in VASP, from a semilocal warm-up, 9 runs (143 to 144 atoms): 953 to 1,822 s each on 16 vCPUs (AMD EPYC, Intel Xeon).", "PBEsol single points without a core hole and with each, in VASP, from a semilocal warm-up, 4 runs (143 to 144 atoms): 320 to 577 s each on 16 vCPUs (AMD EPYC).", "PBEsol single point without a core hole, in VASP, from a semilocal warm-up (144 atoms): 122 s on 16 vCPUs (AMD EPYC)."]}